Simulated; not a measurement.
{"formula": "Ni2CrTi3(PO4)6", "space_group": "R3", "property": "orbital make-up of the electronic states", "method": {"name": "r²SCAN+U (U = 2.4 eV on Ni, 1 eV on Cr and 1.4 eV on Ti), with Löwdin's projections of the states", "program": "our DFT code", "known_error": "In our tests on eleven compounds of Cr to Ni, VASP's U, which acts on other orbitals than our DFT code's, gave the d states 1 to 9 points more of the valence edge, in one made the lowest empty state another band's, and moved the d states' centre up by up to 0.4 eV and the anion's p down by up to 0.6 in the five where those were compared, while another choice of orbitals often changes a share by 10 to 60% of itself."}, "notes": ["Our DFT code projects the states on free atoms' orbitals, made orthogonal by Löwdin's method, and our own script averages over energy, so counts and shares are approximate.", "A shell's centre is the mean energy of the middle 80% of its filled states, over all its element's atoms, and its marks are the means around their 10% and 90% points. Its count includes its share of the bonds, so a formally empty shell has one too.", "What a shell has below the lowest energy that is counted, as in the 2s bands of N, O and F, is left out, so its count can be short.", "Energies are from the valence-band top, and states are counted down to −12 eV. A shell may have gaps between its marks, so its centre is a mean and needn't be a level. Weight in a distant band can pull a mark far out, and the centre too.", "The U lowers the filled states of the shell that it acts on and raises the empty ones, so these figures depend on its size.", "The shares of the highest filled and the lowest empty state are means over any states that are degenerate with them. Those within 0.3 eV can differ, since a flatter band nearby can outweigh that state.", "The rest of the states lies in shells that aren't named, such as most elements' outer s, or in no orbital, as between the atoms. Most metals' empty p shells aren't projected on, so their neighbours' counts and shares take in part of that weight.", "The remaining notes are on the crystal's structure and ground state.", "In our tests on oxides, the gap in r²SCAN with a U missed measured ones by 0.5 eV on average, and was about as often too wide as too narrow.", "r²SCAN+U can choose the wrong magnetic order, or give one to a crystal that really has none."], "caution": "The crystal's structure or ground state is in some doubt; see the notes after the results.", "values": {"filled_shells": {"Ni 3d": {"electrons_per_atom": 8.2, "centre_eV": -5.48, "lower_mark_eV": -7.9, "upper_mark_eV": -4.1}, "Cr 3d": {"electrons_per_atom": 4.0, "centre_eV": -4.15, "lower_mark_eV": -8.1, "upper_mark_eV": -2.0}, "Ti 3d": {"electrons_per_atom": 2.0, "centre_eV": -5.78, "lower_mark_eV": -9.6, "upper_mark_eV": -0.6}, "P 3p": {"electrons_per_atom": 1.0, "centre_eV": -7.87, "lower_mark_eV": -9.1, "upper_mark_eV": -5.0}, "O 2p": {"electrons_per_atom": 5.0, "centre_eV": -5.63, "lower_mark_eV": -9.3, "upper_mark_eV": -3.2}}, "shares_within_0.3_eV_of_the_valence_band_top_percent": {"Ti 3d": 86, "O 2p": 9, "P 3p": 1, "the rest": 4}, "shares_within_0.3_eV_of_the_conduction_band_bottom_percent": {"Ti 3d": 73, "O 2p": 11, "Ni 3d": 10, "P 3p": 2, "Cr 3d": 1, "the rest": 4}, "shares_of_the_highest_filled_state_percent": {"Ti 3d": 85, "O 2p": 9, "P 3p": 1, "the rest": 4}, "shares_of_the_lowest_empty_state_percent": {"Ti 3d": 83, "O 2p": 12, "the rest": 5}, "other_spins_edge_below_the_valence_band_top_eV": 2.0, "other_spins_edge_above_the_conduction_band_bottom_eV": 0.19, "top_and_bottom_have_opposite_spins": false}, "structure": {"cell": {"a": 8.557, "c": 20.362}, "sites": [["Ni", "3a", 0, 0, -0.0002], ["Ni", "3a", 0, 0, 0.4987], ["Cr", "3a", 0, 0, 0.6388], ["Ti", "3a", 0, 0, 0.1448], ["Ti", "3a", 0, 0, 0.3579], ["Ti", "3a", 0, 0, 0.8545], ["P", "9b", 0.0037, 0.2946, 0.7476], ["P", "9b", 0.001, 0.7022, 0.2508], ["O", "9b", 0.0056, 0.8001, 0.3127], ["O", "9b", 0.0184, 0.1967, 0.8088], ["O", "9b", 0.0114, 0.8338, 0.9231], ["O", "9b", 0.0218, 0.1901, 0.4261], ["O", "9b", 0.1364, 0.4717, 0.3528], ["O", "9b", 0.1481, 0.677, 0.857], ["O", "9b", 0.1698, 0.4878, 0.7424], ["O", "9b", 0.1688, 0.6837, 0.2393]], "relaxed_in": "r²SCAN+U (U = 2.4 eV on Ni, 1 eV on Cr and 1.4 eV on Ti)", "starting_structure": "a calculated one from the Materials Project"}, "ground_state": {"method": "r²SCAN+U", "program": "our DFT code", "energy_above_hull_meV_per_atom": 16, "magnetic_order": "ferrimagnetic", "kind_of_order_is_decided_in_this_method": false}, "notes_on_the_results": {"notes": ["The remaining notes are on the crystal's structure and ground state.", "The lowest calculated mixture of competing phases rests on the fitted energy of Ni, with which that metal's compounds are usually off by 0.1 eV for each of its atoms, and seldom by over 0.3. Alloys and other metal-rich compounds of Ni are left out in r²SCAN+U, and one of them might lower the mixture.", "The magnetic order is undecided, since the lowest states are too close to rank with confidence.", "The gap depends on the order: in r²SCAN+U and on the same k-points, another state, with opposed spins and no net moment, has a gap that is 0.05 eV wider.", "The electrons with a U may settle in several states, and this is the lowest that a search found in this cell."]}, "run_times": {"this_property": ["Our DFT code, r²SCAN+U single point with density of states (36 atoms, 5×5×5 k-mesh, 8×8×8 k-mesh for the density of states, spin-polarised): 5.0 min on 16 vCPUs (AMD EPYC)."]}}